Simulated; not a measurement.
{"formula": "Ca4MgN", "space_group": "Cmcm", "property": "Bader charges", "method": {"name": "r²SCAN+rVV10, with Bader's analysis of the density", "program": "our DFT code", "known_error": "In our tests on over 100 crystals, our DFT code's and VASP's mean charges of an element differed by 0.01 e in the median, and by about 0.3 e at most, in perchlorates, where our DFT code's match a calculation with all the electrons."}, "notes": ["Sites are numbered by element in the order of the structure's list, and are given only where an element's atoms differ by 0.05 e or more.", "A Bader charge is not an oxidation state: in a salt it's usually smaller, and in an alloy it also counts how the atoms share the space.", "Our own script averages the atoms' charges, and gives any maximum of the density on a bond between two like atoms of a non-metal or metalloid to those atoms.", "The remaining notes are on the crystal's structure and ground state.", "r²SCAN+rVV10 can give a metal moments that are too large, or that the real one lacks, and can choose the wrong order."], "caution": "Some of these results are doubtful; see the notes after them.", "structure": {"cell": {"a": 5.062, "b": 18.574, "c": 7.185}, "sites": [["Ca", "4a", 0, 0, 0], ["Ca", "4c", 0, 0.4142, 0.25], ["Ca", "8f", 0, 0.1808, 0.5188], ["Mg", "4c", 0, 0.6141, 0.25], ["N", "4c", 0, 0.907, 0.25]], "relaxed_in": "r²SCAN+rVV10", "starting_structure": "a calculated one from the Alexandria database"}, "values": {"mean_charges_e": null}, "ground_state": {"method": "r²SCAN+rVV10", "program": "our DFT code", "energy_above_hull_meV_per_atom": 37, "magnetic_order": "ferromagnetic", "kind_of_order_is_decided_in_this_method": false}, "notes_on_the_results": {"notes": ["A run for this analysis departs from the ground state's: a moment differs by 0.28 μB. So one of the two isn't converged, or they are in different states. For that reason its figures, which follow, don't count as the crystal's values.", "Bader charges, in e, as each element's mean: Ca +1.21, Mg −2.71 and N −2.12.", "Where an element's atoms differ, their charges by site are: Ca1 +1.29, Ca2 +1.25 and Ca3 +1.15.", "The atoms' regions have mean volumes, in Å³, of: Ca 18.5, Mg 72.7 and N 22.3.", "The remaining notes are on the crystal's structure and ground state.", "The magnetic order is undecided, since no order with opposed spins was tried."]}, "run_times": {"this_property": ["Our DFT code, r²SCAN+rVV10 single point with Bader charges, 2 runs (12 atoms, 320 k-points, spin-polarised): 87 s to 1.8 min each on 16 vCPUs (AMD EPYC)."]}}